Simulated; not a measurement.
{"formula": "NiFe2O4", "space_group": "Imma", "property": "band gap and magnetic moments under pressure", "method": {"name": "r²SCAN+U (U = 2.4 eV on Ni and 2.5 eV on Fe), from cells of slightly less and more volume with the shape and atoms relaxed, at 0 K", "program": "dft", "known_error": "In our tests of r²SCAN on nine mostly stiff crystals without moments, the gap's dE/d ln V was on average 1.0 eV from the measured one and its dE/dP 7 meV per GPa, though a soft crystal's error per GPa can be many times that, and those tests say nothing of a magnet's slopes."}, "notes": ["The remaining notes are on the crystal's structure and ground state.", "In our tests on oxides, the gap in r²SCAN with a U missed measured ones by 0.5 eV on average, and was about as often too wide as too narrow.", "r²SCAN+U can choose the wrong magnetic order, or give one to a crystal that really has none."], "caution": "Some of these results are doubtful; see the notes after them.", "values": {"gap_slope_with_pressure_meV_per_GPa": -8.3, "gap_slope_with_log_volume_eV": 1.64, "least_direct_gap_slope_with_log_volume_eV": 0.75, "log_moment_slope_with_log_volume": 0.14, "hydrostatic_bulk_modulus_GPa": 198}, "measured": ["Measured on NiFe2O4 (trevorite, Fd-3m): bulk modulus 182.3 GPa (adiabatic, ultrasonic).", "Measured on NiFe2O4 (Fd-3m): bulk modulus 187.7 GPa (polycrystal, 298 K, adiabatic).", "Measured on Fe2NiO4 (Fd-3m): bulk modulus 198.2 GPa (single crystal, from measured single-crystal elastic constants)."], "structure": {"cell": {"a": 5.931, "b": 5.904, "c": 8.333}, "sites": [["Ni", "4a", 0, 0, 0], ["Fe", "4c", 0.25, 0.25, 0.25], ["Fe", "4e", 0, 0.25, 0.6211], ["O", "8h", 0, 0.0145, 0.2481], ["O", "8i", 0.2411, 0.25, 0.0095]], "relaxed_in": "r²SCAN+U (U = 2.4 eV on Ni and 2.5 eV on Fe)", "starting_structure": "a calculated one from the Materials Project"}, "ground_state": {"method": "r²SCAN+U", "program": "dft", "energy_above_hull_meV_per_atom": 0, "band_gap_eV": 1.7, "magnetic_order": "ferrimagnetic"}, "notes_on_the_results": {"notes": ["With 2% less and more volume (steps of 0.02 in ln V), and the shape and atoms relaxed, in the same magnetic order, the pressure changes by +4.13 and −3.80 GPa, which is a bulk modulus of 198 GPa. Each 1% of volume changes a by 0.33%, b by 0.33% and c by 0.34%.", "The r²SCAN+U gap changes by −34 meV when squeezed and by +31 meV when stretched, so dE/d ln V is 1.64 eV and dE/dP is −8.3 meV per GPa.", "The least direct gap changes by −17 meV when squeezed and by +13 meV when stretched, so its dE/d ln V is 0.75 eV and its dE/dP is −3.8 meV per GPa.", "The integral of the spin density's size, which is 1.51 μB per atom, changes by −0.29% when squeezed and by +0.27% when stretched, so d ln m/d ln V is 0.14. The net moment doesn't change.", "A slope of under 1 eV in the volume is within the method's error, so even its sign is unsure."]}, "run_times": {"this_property": ["r²SCAN+U relaxation in a fixed cell, 6 runs (14 atoms, 300 k-points, spin-polarised): from 13 s (1 step) to 26 s (4 steps) on 16 vCPUs (AMD EPYC), summing to 2.0 min.", "r²SCAN+U single point with band energies, 3 runs (14 atoms, 300 k-points, bands at 55 k-points, spin-polarised): 15 to 16 s each on 16 vCPUs (AMD EPYC), summing to 47 s.", "Together these used 44 vCPU-minutes."]}}